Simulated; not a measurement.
{"formula": "Ga2O3", "space_group": "C2/m", "property": "point defect", "of": {"defect": "O vacancy", "site": ["O", "4i", 0.1642, 0, 0.6092]}, "method": {"name": "DD-RSH-CAM supercell at one k-point, with the atoms relaxed from where r²SCAN left them after a search in PBEsol, and corrected for its size, with r²SCAN's changes of energy in a larger supercell of 160 atoms", "program": "VASP 6.6.1, with our DFT code for the band gap and the permittivities, and pydefect 0.10.1 for the correction", "known_error": "Seven anion vacancies' levels were 0.2 eV from measured ones on average; those tests had no larger supercell and no relaxation in the hybrid."}, "notes": ["Only the nearest neighbours are listed, so longer bonds may be left out. An element's sites are numbered in the order in which the structure lists them.", "In our tests on nine oxides of Zn, Cd or main-group metals, DD-RSH-CAM's gap was always wider than the measured one, by 0.7 eV on average. So this gap may be too wide, and levels may lie nearer one edge or both than is given.", "The remaining notes are on the crystal's structure and ground state.", "The gap in r²SCAN is typically 20 to 30% too narrow, by our tests."], "caution": "Some of these results are doubtful; see the notes after them.", "values": {"host_band_gap_eV": 5.73, "stable_charges": [2, 0], "further_charges_may_be_stable": true, "transition_levels": [{"charges": "+2/0", "above_valence_band_eV": 4.14, "below_conduction_band_eV": 1.59}]}, "structure": {"cell": {"a": 12.255, "b": 3.039, "c": 5.808, "beta": 103.81}, "sites": [["Ga", "4i", 0.0905, 0, 0.2948], ["Ga", "4i", 0.3413, 0, 0.1855], ["O", "4i", 0.1642, 0, 0.6092], ["O", "4i", 0.1733, 0, 0.0635], ["O", "4i", 0.4963, 0, 0.7562]], "relaxed_in": "r²SCAN", "starting_structure": "a measured one from the Crystallography Open Database"}, "ground_state": {"method": "r²SCAN", "program": "our DFT code", "energy_above_hull_meV_per_atom": 0, "magnetic_order": "none"}, "notes_on_the_results": {"notes": ["Charges from +2 to 0 were calculated, in a supercell of 80 atoms whose images lie 9.5 Å apart. There, at one mean-value k-point, away from Γ, VASP relaxed 23 defect structures with PBEsol, and then, with r²SCAN, the best at each charge that the defect held. A relaxation stops, often at its first step in the second functional, once it is predicted to gain under 4 meV more in the first or 8 meV in the second, and that gain is counted. One that runs out of steps may have up to 50 meV left. The size correction (after Kumagai and Oba) uses a static permittivity of 10.0 to 12.4 by axis. Each of three sites of O had its own search through the charges. The numbers here are for the site O1, on which the defect costs least in r²SCAN, to within 0.1 eV, in mid-gap.", "VASP then relaxed the perfect cell and three of the defect's structures in DD-RSH-CAM, on the same lattice. The perfect cell's atoms moved by up to 0.05 Å, which gained 0.13 eV, and the defect's structures were given the same moves beforehand. The valence-band top is the perfect cell's highest level, moved by r²SCAN's step from its k-point to the true top. The gap of 5.73 eV is DD-RSH-CAM's by our DFT code on r²SCAN's structure, plus the 0.06 eV by which relaxing widened it at the cell's k-point. DD-RSH-CAM's share of exact exchange falls from 100% at short range to 26% at long range, which is the inverse of the crystal's electronic permittivity, and is half way between at 0.3 Å.", "With r²SCAN, VASP also relaxed the states that are stable or nearly so in a larger supercell, of 160 atoms whose images lie 12.2 Å apart, and corrected them likewise. That changed their energies by +0.14 eV at +2, −0.01 eV at +1 and −0.01 eV at 0. DD-RSH-CAM wasn't run in that cell, and its energies at those charges are given the same changes.", "As the Fermi level rises through the gap, the defect's charge goes from +2 to 0. (+2/0) lies 4.14 eV above the valence-band top and 1.59 eV below the conduction-band bottom. It takes more than one electron at once (negative U), and there the charge +1 lies 0.17 eV higher. No negative state was found to be stable in the gap.", "Counting from the valence-band top, the study from r²SCAN's energies, in HSE06's gap of 4.2 eV, has (+2/0) at 2.79 eV. That puts (+2/0) 1.39 eV below HSE06's conduction-band bottom.", "At a charge of +2, one Ga atom nearby moves 1.2 Å away from the site, and then has 3 O at 1.81 Å. At a charge of 0, its 3 nearest Ga (at first 1.83 to 1.94 Å away) move by up to 0.1 Å outwards and 0.3 Å inwards.", "The defect's own relaxation in DD-RSH-CAM gained 0.07 eV at +2, 0.06 eV at +1 and 0.04 eV at 0.", "The following capture's numbers are only for information, and aren't settled, since one of its two states isn't counted as stable. At a charge of 0 the defect can capture a hole from the valence-band top, which frees 3.97 eV. The atoms then move, by 3.8 amu^½ Å in mass-weighted distance, and give 1.45 eV to phonons, so the emission peaks at 2.52 eV. Of that relaxation, 0.37 eV is the correction for the cell's size, mostly for the ions' polarisation beyond it. The motion and its forces are only those within the cell. By the forces that set off that motion, the phonons' mean energy is 49 meV, and so the Huang–Rhys factor is 29. That makes the band 0.63 eV wide at half its height in the cold, and 0.73 eV at 300 K. The two states' parabolas cross 1.1 eV up, which is the classical barrier to capture without light. Any error in DD-RSH-CAM's gap passes into these energies. This capture is at the level (+1/0), 3.97 eV above the valence-band top and 1.76 eV below the conduction-band bottom. That isn't among the levels above, since the state at a charge of +1 misses being stable by 0.17 eV where it comes nearest. In that state, with one unpaired electron and 40% of the atoms' spin on one Ga, its 3 nearest Ga (at first 1.83 to 1.94 Å away) move about 0.15 Å outwards.", "No run was made at a negative charge, since the search stops where PBEsol shows no level of the defect's own for more electrons, so such a state isn't ruled out.", "The levels on the other sites are only for information, and are from r²SCAN's energies in the first supercell, counted from HSE06's valence-band top. On O2 it costs 0.16 eV more in mid-gap, and has (+2/0) at 2.92 eV. On O3 it costs 0.92 eV more in mid-gap, and has (+2/0) at 2.12 eV. Another site is within 0.1 eV of the cheapest somewhere in the gap, and its donor and deepest levels may differ from the reported site's by over 0.25 eV, so the real crystal may have both sites' levels."]}, "run_times": {"this_property": ["Our DFT code, r²SCAN DFPT permittivity and Born charges with their ground state (10 atoms, 96 k-points, further k-points of its own for the field's response): 20 s on 4 vCPUs (AMD EPYC 9R45).", "Our DFT code, RPA@r²SCAN dielectric matrix at one q-point with its ground state (10 atoms, 6 k-points, 943 empty bands, 150 eV screening cutoff): 6 s on 16 vCPUs (AMD EPYC).", "Our DFT code, DD-RSH-CAM single point (10 atoms, 72 k-points): 25 s on 16 vCPUs (AMD EPYC).", "Our DFT code, DD-RSH-CAM's screened stand-in single point with band energies (10 atoms, 72 k-points, bands at 5 k-points): 52 s on 16 vCPUs (AMD EPYC).", "Our DFT code, r²SCAN single point (10 atoms, 96 k-points): 14 s on 4 vCPUs (Intel Xeon).", "Our DFT code, HSE06 single point with band energies (10 atoms, 72 k-points, bands at 5 k-points): 32 s on 16 vCPUs (Intel Xeon).", "Our DFT code, r²SCAN single point with band energies (10 atoms, 200 k-points, bands at 4 k-points): 5 s on 4 vCPUs (Intel Xeon).", "Our DFT code, r²SCAN DFPT Γ-point phonons, permittivity and Born charges with their ground state (10 atoms, 96 k-points, further k-points of its own for the field's response): 20 s on 16 vCPUs (Intel Xeon).", "pydefect, finite-size charge corrections, 24 runs: 2 to 3 s each on 4 vCPUs, summing to 53 s.", "Its runs, timed or not, include those on the perfect crystal, and the semilocal search for the defect's structures."]}}